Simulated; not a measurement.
{"formula": "CaAgSb2", "space_group": "P4/nmm", "property": "electric field gradients and quadrupole couplings", "method": {"name": "r²SCAN+rVV10", "program": "dft", "known_error": "In our tests on 74 crystals, 83 quadrupole couplings of various elements lay typically 10% from the measured ones, and within 25% four times in five, though small ones can be far off."}, "notes": ["The gradients are for atoms at rest. Vzz is the tensor's principal value of largest size. A coupling is the size of eQVzz/h, for the isotope's tabulated quadrupole moment Q (Stone, IAEA, INDC(NDS)-0833, 2021). A site's number counts its element's sites in the structure's order.", "Spin–orbit coupling is left out, which can move the gradients at and beside Sb. In our tests it moved some heavy elements' by next to nothing, and Bi's in Bi₂Se₃ by over half."], "caution": "Some of these results are doubtful; see the notes after them.", "structure": {"origin_choice": 2, "cell": {"a": 4.399, "c": 10.371}, "sites": [["Ca", "2c", 0.25, 0.25, 0.2556], ["Ag", "2a", 0.75, 0.25, 0], ["Sb", "2b", 0.75, 0.25, 0.5], ["Sb", "2c", 0.25, 0.25, 0.8279]], "relaxed_in": "r²SCAN+rVV10", "starting_structure": "a calculated one from the Alexandria database"}, "values": {"sites": {"Ca": {"Vzz_1e21_V_per_m2": 0.6, "asymmetry": 0.0, "isotope": "43Ca", "quadrupole_coupling_size_MHz": 0.594, "highest_NQR_line_MHz": 0.127}, "Ag": {"Vzz_1e21_V_per_m2": 0.72, "asymmetry": 0.0}, "Sb1": {"Vzz_1e21_V_per_m2": -32.6, "asymmetry": 0.0, "Vzz_axis": "along c", "isotope": "121Sb", "quadrupole_coupling_size_MHz": 428, "highest_NQR_line_MHz": 128}, "Sb2": {"Vzz_1e21_V_per_m2": 14.2, "asymmetry": 0.0, "Vzz_axis": "along c", "isotope": "121Sb", "quadrupole_coupling_size_MHz": 186, "highest_NQR_line_MHz": 55.8}}}, "ground_state": {"method": "r²SCAN+rVV10", "program": "dft", "energy_above_hull_meV_per_atom": 71, "magnetic_order": "none"}, "notes_on_the_results": {"notes": ["By Löwdin's projections, Sb1's p orbital along the axis of Vzz holds 1.39 electrons, and the two across it 1.01 each on average; Sb2's p orbital along the axis of Vzz holds 1.23 electrons, and the two across it 1.35 each on average. These counts move charge from anions to cations, so they compare only between sites with like neighbours, and to about 0.03 electron. In our tests such counts followed large changes of a gradient, but not always those of about 10%.", "At Ca and Ag, a coarser mesh of k-points may change the gradient by up to a quarter, or by 0.04 × 10²¹ V/m² where it is small."]}, "run_times": {"this_property": ["r²SCAN+rVV10 single point with electric field gradients, 2 runs (8 atoms): 10 s (968 k-points) and 13 s (1,960 k-points) on 16 vCPUs (AMD EPYC).", "r²SCAN+rVV10 single point (8 atoms, 432 k-points): 24 s on 4 vCPUs (AMD EPYC).", "Together these used 7.7 vCPU-minutes."]}}